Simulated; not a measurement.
{"material": "NbAl₃ on ZnTe(110)", "family": "metallic compounds on III–V and II–VI semiconductors", "design": {"semiconductor": "ZnTe", "face": "(110)", "contact": "NbAl3"}, "name": "NbAl₃ on ZnTe(110)", "semiconductor": "ZnTe", "semiconductor_face": "(110)", "contact": "NbAl3", "contact_structure": "D0₂₂", "contact_space_group": "I4/mmm", "spin": "none, so any magnetic order is left out", "terminating_element": null, "segregated_element": null, "method": "Periodic cells of alternating semiconductor and contact, each with two interfaces and its own orientation of the contact, which takes the strain. The learned potential PET-MAD chose each cell's endings and arrangement. Our DFT code then relaxed all but the semiconductor's middle in r²SCAN (PAW, 480 eV). A barrier joins r²SCAN's Fermi level to the bulk's HSE06 band edges through the electrostatic potential in that middle, with spin–orbit coupling in the valence edge. It and the interface energy are means of the cell's two interfaces. The interface energy is against the bulk semiconductor and the strained contact, whose strain energy is the learned potential's, at the chemical potentials given, which are in the middle of any range that is left free, and against the pure element for any added atoms. That with no reservoir has each cell at the potentials that favour it least, of those that the two crystals allow. A relaxation has settled once its forces are under 0.12 eV/Å and the next step promises under 0.03 eV, or once they are under 0.35 eV/Å and two steps have gained under 0.03 eV.", "check_against_measurements": {"summary": "This method failed its comparison with measurements on such contacts. Against 47 published barriers of cleanly laid contacts on III–V crystals, nearly all pure metals and two on an antimony-covered face, it was 0.30 eV off (root mean square), and 0.19 eV too low on average. The difference between two contacts on one crystal was 0.22 eV off, which is worse than the 0.17 eV of predicting none, though the difference between two semiconductors under one metal did beat that. These compounds, the ordered alloys and interface energies are unchecked. So these values are this method's, and aren't known to be a real contact's.", "properties": {}}, "notes": ["every interface is clean and at 0 K; the search lets the outer 3 to 4 Å of each crystal mix, which for a reactive metal can take up most or all of the contact, as that may be only 11 Å thick", "the search is short and can miss the lowest arrangement, and the barriers have no image lowering or band bending", "the k-mesh is shifted to leave out the zone's centre, so states at a band's very edge aren't sampled; a negative barrier means that the Fermi level lies in the band, and its size is rough", "VASP supplied the band edges' small steps from the k-mesh to the true extrema, and the spin–orbit shift", "the comparison with measurements above has no II–VI crystal; in a separate one, electron barriers on ZnS, ZnTe and CdTe were nearly 0.4 eV too low"], "caution": "Some of these results are doubtful; see the notes after them.", "electron_barrier_eV": 1.07, "hole_barrier_eV": 0.88, "hse06_band_gap_eV": 1.96, "interface_energy_J_per_m2": 1.41, "interface_energy_with_no_reservoir_J_per_m2": 1.98, "values_are": "means over the cells", "cells_without_a_result": 0, "barrier_standard_error_eV": 0.24, "barrier_standard_error_is": "from these cells' scatter", "chemical_potentials_against_the_elements_eV": {"Zn": -0.57, "Te": -0.57, "Nb": -0.96, "Al": -0.32}, "cells": [{"contact_face": "(101)", "contact_strains_percent": [1.5, -3.6], "area_angstrom2": 105.8, "formula": "Al78Nb24Te49Zn44", "electron_barrier_eV": 0.83, "hole_barrier_eV": 1.13, "interface_energy_J_per_m2": 1.4, "rough_electron_barriers_at_the_semiconductors_upper_and_lower_faces_from_the_field_in_its_middle_eV": [0.61, 1.06], "k_mesh": [4, 2, 1], "largest_force_eV_per_angstrom": 0.067, "relaxation_settled": true, "thickest_mixed_layer_angstrom": 0.0, "contact_atoms": 102, "contact_atoms_over_3.6_angstrom_from_the_semiconductors": 72, "structure_from_the_learned_potential": {"lattice_angstrom": [[4.324, 6.115, 0.0], [-12.971, 6.115, 0.0], [1.548, 0.253, 41.333]], "species": ["Nb", "Nb", "Nb", "Nb", "Nb", "Nb", "Al", "Al", "Al", "Al", "Al", "Al", "Al", "Al", "Al", "Al", "Al", "Al", "Al", "Al", "Al", "Al", "Al", "Te", "Zn", "Zn", "Te", "Te", "Te", "Te", "Te", "Te", "Te", "Zn", "Te", "Zn", "Zn", "Zn", "Zn", "Te", "Te", "Zn", "Zn", "Zn", "Te", "Te", "Te", "Te", "Te", "Te", "Zn", "Zn", "Zn", "Zn", "Te", "Te", "Te", "Te", "Zn", "Zn", "Zn", "Zn", "Te", "Te", "Te", "Te", "Zn", "Zn", "Zn", "Zn", "Te", "Te", "Te", "Te", "Zn", "Zn", "Zn", "Zn", "Te", "Te", "Te", "Te", "Zn", "Zn", "Zn", "Zn", "Te", "Te", "Te", "Te", "Zn", "Zn", "Zn", "Zn", "Zn", "Te", "Te", "Zn", "Te", "Te", "Zn", "Zn", "Zn", "Zn", "Zn", "Te", "Zn", "Te", "Te", "Te", "Te", "Te", "Te", "Te", "Zn", "Zn", "Al", "Al", "Al", "Al", "Al", "Al", "Al", "Nb", "Nb", "Nb", "Nb", "Nb", "Nb", "Al", "Al", "Al", "Al", "Al", "Al", "Al", "Al", "Al", "Al", "Al", "Al", "Al", "Al", "Al", "Al", "Al", "Al", "Nb", "Nb", "Nb", "Nb", "Nb", "Nb", "Al", "Al", "Al", "Al", "Al", "Al", "Al", "Al", "Al", "Al", "Al", "Al", "Al", "Al", "Al", "Al", "Al", "Al", "Nb", "Nb", "Nb", "Nb", "Nb", "Nb", "Al", "Al", "Al", "Al", "Al", "Al", "Al", "Al", "Al", "Al", "Al", "Al", "Al", "Al", "Al", "Al", "Al", "Al"], "cartesian_positions_angstrom": [[-5.736, 3.942, -16.43], [1.487, 5.97, -16.372], [-2.126, 4.98, -16.38], [-4.983, 9.018, -16.304], [-8.637, 7.958, -16.288], [-12.238, 6.983, -16.277], [-7.963, 5.314, -15.589], [-1.532, 2.274, -15.602], [2.108, 3.269, -15.561], [-7.274, 10.406, -15.541], [-0.809, 7.393, -15.569], [-4.304, 6.343, -15.561], [-6.589, 7.614, -14.602], [-3.686, 3.542, -14.592], [-0.015, 4.565, -14.55], [-10.21, 6.538, -14.51], [-2.945, 8.76, -14.512], [3.452, 5.527, -14.494], [1.066, 7.13, -13.827], [-5.313, 9.993, -13.756], [0.384, 1.975, -13.689], [-2.142, 5.852, -13.656], [-8.883, 9.153, -13.646], [-5.868, 5.055, -13.587], [-0.993, 4.058, -12.231], [-9.315, 5.665, -12.016], [-2.982, 7.783, -12.024], [-6.78, 8.483, -12.043], [-10.608, 7.985, -11.833], [-1.591, 1.338, -11.792], [-4.295, 4.603, -9.958], [-8.613, 10.919, -9.753], [0.017, 4.634, -9.78], [-6.378, 3.064, -9.766], [-8.59, 4.66, -9.705], [-2.179, 3.164, -9.518], [2.268, 3.307, -9.45], [-6.543, 9.444, -9.396], [-4.31, 5.96, -7.685], [-2.225, 7.636, -7.621], [-6.428, 7.612, -7.563], [-0.062, 6.154, -7.54], [-8.65, 12.235, -7.527], [-8.627, 6.181, -7.512], [-10.805, 7.652, -7.536], [-2.184, 1.495, -7.522], [-8.647, 4.586, -5.405], [-4.324, 4.586, -5.405], [-8.647, 10.701, -5.405], [0.0, 4.586, -5.405], [-6.486, 9.172, -5.405], [-6.486, 3.057, -5.405], [2.162, 3.057, -5.405], [-2.162, 3.057, -5.405], [-6.486, 7.643, -3.243], [-2.162, 7.643, -3.243], [-10.809, 7.643, -3.243], [-2.162, 1.529, -3.243], [-8.647, 6.115, -3.243], [-4.324, 6.115, -3.243], [-12.971, 6.115, -3.243], [0.0, 6.115, -3.243], [-8.647, 4.586, -1.081], [-4.324, 4.586, -1.081], [-8.647, 10.701, -1.081], [0.0, 4.586, -1.081], [-6.486, 9.172, -1.081], [-6.486, 3.057, -1.081], [-10.809, 9.172, -1.081], [-2.162, 3.057, -1.081], [-6.486, 7.643, 1.081], [-2.162, 7.643, 1.081], [-10.809, 7.643, 1.081], [-2.162, 1.529, 1.081], [-8.647, 6.115, 1.081], [-4.324, 6.115, 1.081], [-12.971, 6.115, 1.081], [0.0, 6.115, 1.081], [-8.647, 4.586, 3.243], [-4.324, 4.586, 3.243], [-8.647, 10.701, 3.243], [0.0, 4.586, 3.243], [-6.486, 9.172, 3.243], [-6.486, 3.057, 3.243], [-10.809, 9.172, 3.243], [-2.162, 3.057, 3.243], [-6.486, 7.643, 5.405], [-2.162, 7.643, 5.405], [-10.809, 7.643, 5.405], [-2.162, 1.529, 5.405], [-8.647, 6.115, 5.405], [-4.324, 6.115, 5.405], [-12.971, 6.115, 5.405], [0.0, 6.115, 5.405], [2.19, 3.199, 7.436], [-8.573, 10.704, 7.514], [-8.655, 4.51, 7.544], [-2.188, 3.08, 7.553], [-0.022, 4.588, 7.562], [-4.366, 4.56, 7.605], [-6.478, 9.084, 7.618], [-2.164, 9.076, 7.615], [-8.679, 6.4, 9.278], [0.066, 0.248, 9.403], [-0.07, 6.26, 9.559], [-10.768, 7.899, 9.673], [-4.289, 6.121, 9.729], [-2.2, 7.69, 9.841], [-2.153, 1.545, 9.876], [-6.497, 7.637, 9.886], [-7.852, 11.244, 11.644], [-4.32, 4.395, 12.039], [-0.505, 5.122, 12.042], [-3.864, 9.807, 12.189], [-10.384, 7.921, 12.357], [-7.499, 8.587, 12.364], [-1.628, 0.885, 12.547], [-3.09, 7.411, 13.435], [-0.09, 3.06, 13.458], [-9.64, 10.358, 13.494], [-10.109, 5.378, 13.522], [-3.841, 2.223, 13.483], [-6.722, 6.415, 13.584], [-2.424, 4.724, 14.208], [-6.076, 3.732, 14.251], [-12.514, 6.667, 14.268], [1.147, 5.7, 14.293], [-5.313, 8.78, 14.407], [-8.924, 7.728, 14.474], [-7.544, 10.154, 15.171], [-4.663, 6.132, 15.158], [-1.111, 7.129, 15.156], [-1.8, 2.023, 15.177], [1.808, 2.994, 15.232], [-8.25, 5.102, 15.315], [-4.051, 3.448, 16.034], [-0.451, 4.419, 16.039], [3.169, 5.455, 16.07], [-3.323, 8.541, 16.091], [-10.561, 6.471, 16.133], [-6.924, 7.516, 16.171], [-9.184, 8.915, 17.001], [-5.6, 9.918, 16.994], [0.158, 1.761, 16.97], [-2.703, 5.844, 16.943], [0.891, 6.868, 16.931], [-6.272, 4.836, 16.989], [-8.553, 6.233, 17.91], [-4.928, 7.254, 17.879], [-7.838, 11.328, 17.882], [-2.065, 3.182, 17.837], [1.535, 4.198, 17.851], [-1.33, 8.277, 17.842], [-7.186, 8.652, 18.778], [-3.582, 9.676, 18.746], [-10.798, 7.638, 18.754], [-0.696, 5.599, 18.718], [2.893, 6.614, 18.734], [-4.288, 4.582, 18.737], [-9.442, 10.042, 19.64], [-10.169, 4.941, 19.646], [-0.072, 2.915, 19.62], [-2.945, 6.992, 19.624], [-3.665, 1.895, 19.612], [-6.55, 5.97, 19.646], [-8.818, 7.37, 20.533], [-5.207, 8.387, 20.529], [-12.422, 6.351, 20.514], [-2.314, 4.319, 20.498], [1.278, 5.332, 20.502], [-5.927, 3.297, 20.503], [-8.179, 4.688, 21.408], [-4.561, 5.711, 21.403], [-7.449, 9.783, 21.426], [-1.676, 1.636, 21.392], [1.918, 2.654, 21.402], [-0.955, 6.735, 21.377], [-6.811, 7.109, 22.307], [-3.203, 8.134, 22.276], [-10.423, 6.091, 22.294], [-0.313, 4.06, 22.273], [3.286, 5.076, 22.29], [-3.918, 3.042, 22.251], [-9.069, 8.479, 23.211], [-5.455, 9.499, 23.222], [0.322, 1.372, 23.19], [-2.555, 5.448, 23.153], [1.044, 6.464, 23.165], [-6.181, 4.409, 23.161], [-8.461, 5.828, 24.056], [-4.812, 6.851, 24.042], [-7.717, 10.93, 24.069], [-1.967, 2.798, 24.017], [1.655, 3.808, 24.046], [-1.208, 7.904, 24.005]]}, "structure_relaxed_in_r2scan": {"lattice_angstrom": [[4.324, 6.115, 0.0], [-12.971, 6.115, 0.0], [1.537, 0.309, 41.304]], "species": ["Nb", "Nb", "Nb", "Nb", "Nb", "Nb", "Al", "Al", "Al", "Al", "Al", "Al", "Al", "Al", "Al", "Al", "Al", "Al", "Al", "Al", "Al", "Al", "Al", "Te", "Zn", "Zn", "Te", "Te", "Te", "Te", "Te", "Te", "Te", "Zn", "Te", "Zn", "Zn", "Zn", "Zn", "Te", "Te", "Zn", "Zn", "Zn", "Te", "Te", "Te", "Te", "Te", "Te", "Zn", "Zn", "Zn", "Zn", "Te", "Te", "Te", "Te", "Zn", "Zn", "Zn", "Zn", "Te", "Te", "Te", "Te", "Zn", "Zn", "Zn", "Zn", "Te", "Te", "Te", "Te", "Zn", "Zn", "Zn", "Zn", "Te", "Te", "Te", "Te", "Zn", "Zn", "Zn", "Zn", "Te", "Te", "Te", "Te", "Zn", "Zn", "Zn", "Zn", "Zn", "Te", "Te", "Zn", "Te", "Te", "Zn", "Zn", "Zn", "Zn", "Zn", "Te", "Zn", "Te", "Te", "Te", "Te", "Te", "Te", "Te", "Zn", "Zn", "Al", "Al", "Al", "Al", "Al", "Al", "Al", "Nb", "Nb", "Nb", "Nb", "Nb", "Nb", "Al", "Al", "Al", "Al", "Al", "Al", "Al", "Al", "Al", "Al", "Al", "Al", "Al", "Al", "Al", "Al", "Al", "Al", "Nb", "Nb", "Nb", "Nb", "Nb", "Nb", "Al", "Al", "Al", "Al", "Al", "Al", "Al", "Al", "Al", "Al", "Al", "Al", "Al", "Al", "Al", "Al", "Al", "Al", "Nb", "Nb", "Nb", "Nb", "Nb", "Nb", "Al", "Al", "Al", "Al", "Al", "Al", "Al", "Al", "Al", "Al", "Al", "Al", "Al", "Al", "Al", "Al", "Al", "Al"], "cartesian_positions_angstrom": [[-5.733, 3.916, -16.406], [1.48, 5.959, -16.389], [-2.127, 4.966, -16.364], [-4.994, 8.988, -16.336], [-8.637, 7.943, -16.288], [-12.256, 6.994, -16.31], [-7.966, 5.282, -15.558], [-1.55, 2.246, -15.588], [2.115, 3.264, -15.556], [-7.284, 10.402, -15.504], [-0.81, 7.354, -15.529], [-4.309, 6.32, -15.557], [-6.598, 7.61, -14.571], [-3.672, 3.518, -14.546], [-0.005, 4.609, -14.542], [-10.253, 6.532, -14.519], [-3.015, 8.75, -14.524], [3.446, 5.562, -14.474], [1.052, 7.105, -13.791], [-5.379, 10.017, -13.768], [0.414, 1.99, -13.722], [-2.153, 5.829, -13.593], [-8.845, 9.195, -13.643], [-5.875, 5.066, -13.595], [-1.08, 3.99, -12.285], [-9.384, 5.633, -12.004], [-3.019, 7.796, -12.044], [-6.772, 8.475, -12.028], [-10.593, 7.989, -11.847], [-1.548, 1.338, -11.815], [-4.281, 4.599, -9.942], [-8.595, 10.906, -9.745], [0.036, 4.676, -9.805], [-6.358, 3.038, -9.812], [-8.563, 4.651, -9.702], [-2.14, 3.214, -9.487], [2.257, 3.323, -9.461], [-6.51, 9.45, -9.379], [-4.296, 5.957, -7.695], [-2.211, 7.64, -7.621], [-6.415, 7.607, -7.544], [-0.058, 6.141, -7.57], [-8.644, 12.236, -7.546], [-8.622, 6.182, -7.537], [-10.799, 7.658, -7.537], [-2.175, 1.501, -7.523], [-8.647, 4.586, -5.405], [-4.324, 4.586, -5.405], [-8.647, 10.701, -5.405], [0.0, 4.586, -5.405], [-6.486, 9.172, -5.405], [-6.486, 3.057, -5.405], [2.162, 3.057, -5.405], [-2.162, 3.057, -5.405], [-6.486, 7.643, -3.243], [-2.162, 7.643, -3.243], [-10.809, 7.643, -3.243], [-2.162, 1.529, -3.243], [-8.647, 6.115, -3.243], [-4.324, 6.115, -3.243], [-12.971, 6.115, -3.243], [0.0, 6.115, -3.243], [-8.647, 4.586, -1.081], [-4.324, 4.586, -1.081], [-8.647, 10.701, -1.081], [0.0, 4.586, -1.081], [-6.486, 9.172, -1.081], [-6.486, 3.057, -1.081], [-10.809, 9.172, -1.081], [-2.162, 3.057, -1.081], [-6.486, 7.643, 1.081], [-2.162, 7.643, 1.081], [-10.809, 7.643, 1.081], [-2.162, 1.529, 1.081], [-8.647, 6.115, 1.081], [-4.324, 6.115, 1.081], [-12.971, 6.115, 1.081], [0.0, 6.115, 1.081], [-8.647, 4.586, 3.243], [-4.324, 4.586, 3.243], [-8.647, 10.701, 3.243], [0.0, 4.586, 3.243], [-6.486, 9.172, 3.243], [-6.486, 3.057, 3.243], [-10.809, 9.172, 3.243], [-2.162, 3.057, 3.243], [-6.486, 7.643, 5.405], [-2.162, 7.643, 5.405], [-10.809, 7.643, 5.405], [-2.162, 1.529, 5.405], [-8.647, 6.115, 5.405], [-4.324, 6.115, 5.405], [-12.971, 6.115, 5.405], [0.0, 6.115, 5.405], [2.2, 3.167, 7.474], [-8.57, 10.701, 7.507], [-8.66, 4.539, 7.557], [-2.184, 3.07, 7.574], [-0.01, 4.569, 7.54], [-4.367, 4.541, 7.58], [-6.469, 9.078, 7.641], [-2.182, 9.079, 7.617], [-8.682, 6.452, 9.286], [0.103, 0.25, 9.401], [-0.035, 6.235, 9.543], [-10.766, 7.927, 9.731], [-4.295, 6.135, 9.67], [-2.177, 7.654, 9.79], [-2.135, 1.517, 9.863], [-6.489, 7.655, 9.902], [-7.861, 11.247, 11.658], [-4.304, 4.343, 12.043], [-0.484, 5.085, 12.016], [-3.782, 9.732, 12.227], [-10.604, 7.913, 12.502], [-7.378, 8.662, 12.494], [-1.6, 0.839, 12.549], [-3.088, 7.402, 13.5], [-0.094, 3.073, 13.498], [-9.626, 10.326, 13.501], [-10.122, 5.357, 13.546], [-3.801, 2.212, 13.524], [-6.784, 6.361, 13.61], [-2.426, 4.734, 14.2], [-6.064, 3.728, 14.251], [-12.518, 6.67, 14.291], [1.158, 5.69, 14.287], [-5.288, 8.785, 14.427], [-8.924, 7.704, 14.48], [-7.534, 10.132, 15.191], [-4.685, 6.134, 15.184], [-1.097, 7.123, 15.171], [-1.783, 2.005, 15.193], [1.811, 2.982, 15.258], [-8.28, 5.079, 15.344], [-4.043, 3.451, 16.053], [-0.441, 4.424, 16.046], [3.181, 5.436, 16.073], [-3.328, 8.543, 16.124], [-10.572, 6.47, 16.138], [-6.932, 7.531, 16.177], [-9.181, 8.917, 17.014], [-5.605, 9.923, 17.027], [0.164, 1.766, 16.989], [-2.709, 5.864, 16.951], [0.897, 6.883, 16.95], [-6.284, 4.857, 17.012], [-8.553, 6.23, 17.919], [-4.934, 7.253, 17.892], [-7.843, 11.33, 17.895], [-2.064, 3.193, 17.829], [1.535, 4.208, 17.851], [-1.331, 8.286, 17.842], [-7.192, 8.648, 18.787], [-3.587, 9.675, 18.757], [-10.802, 7.631, 18.76], [-0.698, 5.6, 18.712], [2.895, 6.609, 18.734], [-4.292, 4.584, 18.735], [-9.448, 10.054, 19.643], [-10.173, 4.95, 19.658], [-0.077, 2.927, 19.616], [-2.951, 7.001, 19.63], [-3.671, 1.907, 19.608], [-6.558, 5.98, 19.655], [-8.82, 7.384, 20.539], [-5.21, 8.398, 20.539], [-12.428, 6.365, 20.515], [-2.322, 4.335, 20.499], [1.273, 5.348, 20.504], [-5.931, 3.309, 20.512], [-8.181, 4.699, 21.42], [-4.569, 5.722, 21.406], [-7.455, 9.793, 21.429], [-1.69, 1.65, 21.378], [1.91, 2.669, 21.392], [-0.96, 6.742, 21.373], [-6.817, 7.111, 22.305], [-3.208, 8.137, 22.281], [-10.432, 6.104, 22.289], [-0.323, 4.064, 22.255], [3.274, 5.086, 22.282], [-3.923, 3.046, 22.243], [-9.079, 8.52, 23.186], [-5.472, 9.538, 23.211], [0.296, 1.405, 23.159], [-2.568, 5.47, 23.146], [1.022, 6.509, 23.147], [-6.18, 4.431, 23.159], [-8.478, 5.862, 24.06], [-4.82, 6.878, 24.048], [-7.726, 10.985, 24.068], [-1.982, 2.825, 24.018], [1.635, 3.848, 24.045], [-1.217, 7.934, 24.01]]}}, {"contact_face": "(101)", "contact_strains_percent": [1.5, -3.6], "area_angstrom2": 105.8, "formula": "Al70Nb18Te51Zn42", "electron_barrier_eV": 1.31, "hole_barrier_eV": 0.64, "interface_energy_J_per_m2": 1.43, "rough_electron_barriers_at_the_semiconductors_upper_and_lower_faces_from_the_field_in_its_middle_eV": [1.23, 1.4], "k_mesh": [4, 2, 1], "largest_force_eV_per_angstrom": 0.06, "relaxation_settled": true, "thickest_mixed_layer_angstrom": 0.2, "contact_atoms": 88, "contact_atoms_over_3.6_angstrom_from_the_semiconductors": 59, "structure_from_the_learned_potential": {"lattice_angstrom": [[4.324, 6.115, 0.0], [-12.971, 6.115, 0.0], [-5.982, 1.474, 39.99]], "species": ["Nb", "Nb", "Nb", "Nb", "Nb", "Nb", "Al", "Al", "Al", "Al", "Al", "Al", "Al", "Al", "Al", "Al", "Al", "Al", "Al", "Al", "Te", "Al", "Al", "Te", "Te", "Te", "Te", "Te", "Te", "Te", "Te", "Zn", "Zn", "Zn", "Zn", "Zn", "Zn", "Zn", "Te", "Zn", "Te", "Te", "Te", "Te", "Te", "Te", "Te", "Zn", "Zn", "Zn", "Zn", "Te", "Te", "Te", "Te", "Zn", "Zn", "Zn", "Zn", "Te", "Te", "Te", "Te", "Zn", "Zn", "Zn", "Zn", "Te", "Te", "Te", "Te", "Zn", "Zn", "Zn", "Zn", "Te", "Te", "Te", "Te", "Zn", "Zn", "Zn", "Zn", "Te", "Te", "Te", "Te", "Zn", "Zn", "Zn", "Zn", "Te", "Zn", "Te", "Zn", "Zn", "Te", "Te", "Zn", "Zn", "Zn", "Te", "Te", "Zn", "Te", "Zn", "Te", "Te", "Te", "Zn", "Te", "Te", "Zn", "Te", "Te", "Al", "Al", "Al", "Al", "Al", "Al", "Al", "Al", "Al", "Al", "Al", "Al", "Al", "Al", "Al", "Al", "Al", "Al", "Nb", "Nb", "Nb", "Nb", "Nb", "Nb", "Al", "Al", "Al", "Al", "Al", "Al", "Al", "Al", "Al", "Al", "Al", "Al", "Al", "Al", "Al", "Al", "Al", "Al", "Nb", "Nb", "Nb", "Nb", "Nb", "Nb", "Al", "Al", "Al", "Al", "Al", "Al", "Al", "Al", "Al", "Al", "Al", "Al", "Al", "Al", "Al", "Al", "Al", "Al"], "cartesian_positions_angstrom": [[-6.46, 9.882, -15.956], [-1.407, 8.819, -15.893], [-0.701, 1.702, -15.82], [-8.621, 6.79, -15.805], [-3.58, 5.781, -15.777], [1.485, 4.723, -15.768], [-11.349, 6.344, -15.078], [-6.312, 5.305, -15.096], [0.852, 7.321, -15.02], [-4.081, 8.348, -15.068], [-9.173, 9.316, -15.027], [-1.27, 4.307, -14.953], [-6.597, 7.886, -14.222], [3.23, 5.815, -14.048], [-8.92, 4.638, -14.084], [-4.127, 3.796, -13.965], [-1.61, 6.821, -13.989], [1.08, 2.73, -13.975], [-6.709, 3.414, -13.27], [0.503, 5.367, -13.167], [-7.489, 10.557, -13.145], [-8.959, 7.12, -13.116], [-4.48, 6.291, -13.057], [-1.819, 2.278, -12.985], [-11.004, 7.793, -11.69], [-6.648, 7.263, -11.587], [-2.539, 7.52, -11.531], [0.062, 4.771, -9.998], [-4.37, 4.601, -9.859], [-8.746, 4.647, -9.841], [-8.627, 10.825, -9.784], [2.22, 3.28, -9.544], [-6.539, 9.26, -9.537], [-2.114, 3.473, -9.33], [-6.601, 3.271, -9.381], [0.027, 6.121, -7.632], [-4.36, 6.051, -7.612], [-8.693, 6.055, -7.616], [-2.113, 1.537, -7.589], [-8.59, 12.197, -7.582], [-10.811, 7.672, -7.551], [-6.515, 7.58, -7.522], [-2.181, 7.583, -7.506], [-8.647, 4.586, -5.405], [-4.324, 4.586, -5.405], [-8.647, 10.701, -5.405], [0.0, 4.586, -5.405], [-6.486, 9.172, -5.405], [-6.486, 3.057, -5.405], [2.162, 3.057, -5.405], [-2.162, 3.057, -5.405], [-6.486, 7.643, -3.243], [-2.162, 7.643, -3.243], [-10.809, 7.643, -3.243], [-2.162, 1.529, -3.243], [-8.647, 6.115, -3.243], [-4.324, 6.115, -3.243], [-12.971, 6.115, -3.243], [0.0, 6.115, -3.243], [-8.647, 4.586, -1.081], [-4.324, 4.586, -1.081], [-8.647, 10.701, -1.081], [0.0, 4.586, -1.081], [-6.486, 9.172, -1.081], [-6.486, 3.057, -1.081], [-10.809, 9.172, -1.081], [-2.162, 3.057, -1.081], [-6.486, 7.643, 1.081], [-2.162, 7.643, 1.081], [-10.809, 7.643, 1.081], [-2.162, 1.529, 1.081], [-8.647, 6.115, 1.081], [-4.324, 6.115, 1.081], [-12.971, 6.115, 1.081], [0.0, 6.115, 1.081], [-8.647, 4.586, 3.243], [-4.324, 4.586, 3.243], [-8.647, 10.701, 3.243], [0.0, 4.586, 3.243], [-6.486, 9.172, 3.243], [-6.486, 3.057, 3.243], [-10.809, 9.172, 3.243], [-2.162, 3.057, 3.243], [-6.486, 7.643, 5.405], [-2.162, 7.643, 5.405], [-10.809, 7.643, 5.405], [-2.162, 1.529, 5.405], [-8.647, 6.115, 5.405], [-4.324, 6.115, 5.405], [-12.971, 6.115, 5.405], [0.0, 6.115, 5.405], [-4.3, 4.468, 7.487], [-6.552, 9.202, 7.535], [-8.647, 4.525, 7.51], [-2.15, 9.103, 7.576], [2.142, 3.072, 7.573], [0.031, 4.65, 7.654], [-8.692, 10.75, 7.603], [-2.065, 3.029, 7.655], [-4.357, 6.448, 9.098], [-8.61, 6.458, 9.197], [-2.226, 7.68, 9.736], [-6.477, 7.749, 9.704], [-0.009, 6.235, 9.831], [-10.851, 7.627, 9.748], [-0.11, 0.021, 9.81], [-2.142, 1.7, 10.011], [0.376, 4.702, 12.113], [-8.52, 10.614, 11.849], [-10.589, 9.012, 12.01], [-8.049, 6.345, 12.727], [-3.334, 5.459, 12.698], [-1.485, 2.852, 12.47], [-0.875, 8.466, 12.787], [-5.248, 9.069, 12.828], [4.071, 5.493, 14.25], [1.651, 2.12, 14.286], [-6.282, 7.292, 14.454], [-1.368, 6.379, 14.336], [-3.344, 3.345, 14.4], [-8.235, 4.392, 14.523], [-9.039, 6.941, 15.201], [1.009, 4.863, 15.043], [-1.009, 1.908, 14.962], [-6.671, 9.987, 15.131], [-4.038, 5.904, 15.276], [-6.075, 2.922, 15.256], [-9.461, 9.468, 16.033], [-6.529, 5.362, 16.288], [-11.577, 6.37, 16.123], [0.573, 7.389, 16.178], [-4.413, 8.439, 16.253], [-1.527, 4.392, 16.216], [2.904, 5.924, 16.835], [-7.136, 7.962, 17.03], [-9.277, 4.898, 17.084], [0.765, 2.877, 16.946], [-2.129, 6.958, 17.035], [-4.222, 3.867, 17.078], [-6.99, 3.397, 17.992], [0.216, 5.438, 17.913], [-7.724, 10.524, 17.871], [-4.823, 6.462, 17.999], [-1.945, 2.366, 17.852], [-9.872, 7.504, 17.886], [-5.42, 9.056, 18.842], [-2.505, 4.985, 18.809], [2.535, 3.98, 18.702], [-7.564, 6.008, 18.836], [-0.359, 8.015, 18.806], [0.334, 0.885, 18.7], [-3.084, 7.569, 19.726], [-0.209, 3.479, 19.64], [-8.14, 8.598, 19.676], [-5.251, 4.504, 19.732], [1.968, 6.556, 19.644], [-10.31, 5.54, 19.665], [-0.771, 6.064, 20.584], [2.085, 2.009, 20.511], [-5.822, 7.087, 20.617], [-2.94, 3.018, 20.555], [4.264, 5.058, 20.546], [-7.984, 4.035, 20.617], [-1.355, 8.644, 21.482], [1.535, 4.583, 21.397], [-6.394, 9.683, 21.472], [-3.514, 5.599, 21.483], [-0.627, 1.519, 21.418], [-8.58, 6.609, 21.465], [-4.065, 8.169, 22.392], [-1.197, 4.085, 22.336], [-9.125, 9.179, 22.326], [-6.236, 5.119, 22.394], [0.998, 7.179, 22.311], [-11.259, 6.158, 22.322], [-1.778, 6.703, 23.24], [1.126, 2.654, 23.148], [-6.846, 7.714, 23.205], [-3.947, 3.657, 23.207], [3.258, 5.683, 23.178], [-8.984, 4.681, 23.273]]}, "structure_relaxed_in_r2scan": {"lattice_angstrom": [[4.324, 6.115, 0.0], [-12.971, 6.115, 0.0], [-6.041, 1.507, 40.022]], "species": ["Nb", "Nb", "Nb", "Nb", "Nb", "Nb", "Al", "Al", "Al", "Al", "Al", "Al", "Al", "Al", "Al", "Al", "Al", "Al", "Al", "Al", "Te", "Al", "Al", "Te", "Te", "Te", "Te", "Te", "Te", "Te", "Te", "Zn", "Zn", "Zn", "Zn", "Zn", "Zn", "Zn", "Te", "Zn", "Te", "Te", "Te", "Te", "Te", "Te", "Te", "Zn", "Zn", "Zn", "Zn", "Te", "Te", "Te", "Te", "Zn", "Zn", "Zn", "Zn", "Te", "Te", "Te", "Te", "Zn", "Zn", "Zn", "Zn", "Te", "Te", "Te", "Te", "Zn", "Zn", "Zn", "Zn", "Te", "Te", "Te", "Te", "Zn", "Zn", "Zn", "Zn", "Te", "Te", "Te", "Te", "Zn", "Zn", "Zn", "Zn", "Te", "Zn", "Te", "Zn", "Zn", "Te", "Te", "Zn", "Zn", "Zn", "Te", "Te", "Zn", "Te", "Zn", "Te", "Te", "Te", "Zn", "Te", "Te", "Zn", "Te", "Te", "Al", "Al", "Al", "Al", "Al", "Al", "Al", "Al", "Al", "Al", "Al", "Al", "Al", "Al", "Al", "Al", "Al", "Al", "Nb", "Nb", "Nb", "Nb", "Nb", "Nb", "Al", "Al", "Al", "Al", "Al", "Al", "Al", "Al", "Al", "Al", "Al", "Al", "Al", "Al", "Al", "Al", "Al", "Al", "Nb", "Nb", "Nb", "Nb", "Nb", "Nb", "Al", "Al", "Al", "Al", "Al", "Al", "Al", "Al", "Al", "Al", "Al", "Al", "Al", "Al", "Al", "Al", "Al", "Al"], "cartesian_positions_angstrom": [[-6.42, 9.847, -15.958], [-1.385, 8.804, -15.934], [-0.672, 1.69, -15.872], [-8.611, 6.775, -15.847], [-3.58, 5.769, -15.843], [1.515, 4.715, -15.84], [-11.317, 6.314, -15.099], [-6.268, 5.274, -15.128], [0.867, 7.319, -15.084], [-4.026, 8.321, -15.071], [-9.142, 9.305, -15.081], [-1.257, 4.293, -15.01], [-6.576, 7.793, -14.254], [3.264, 5.771, -14.116], [-8.801, 4.632, -14.094], [-4.084, 3.753, -14.024], [-1.675, 6.825, -13.994], [1.204, 2.731, -14.071], [-6.611, 3.449, -13.228], [0.47, 5.403, -13.283], [-7.495, 10.534, -13.19], [-8.961, 7.124, -13.127], [-4.615, 6.054, -12.942], [-1.778, 2.225, -13.054], [-11.015, 7.855, -11.734], [-6.649, 7.341, -11.604], [-2.649, 7.506, -11.551], [0.029, 4.779, -9.986], [-4.386, 4.568, -9.819], [-8.738, 4.671, -9.817], [-8.649, 10.858, -9.791], [2.194, 3.314, -9.533], [-6.545, 9.335, -9.49], [-2.119, 3.471, -9.284], [-6.62, 3.245, -9.38], [0.009, 6.121, -7.64], [-4.374, 6.047, -7.619], [-8.696, 6.069, -7.613], [-2.124, 1.523, -7.566], [-8.592, 12.204, -7.577], [-10.814, 7.683, -7.557], [-6.518, 7.596, -7.531], [-2.196, 7.577, -7.494], [-8.647, 4.586, -5.405], [-4.324, 4.586, -5.405], [-8.647, 10.701, -5.405], [0.0, 4.586, -5.405], [-6.486, 9.172, -5.405], [-6.486, 3.057, -5.405], [2.162, 3.057, -5.405], [-2.162, 3.057, -5.405], [-6.486, 7.643, -3.243], [-2.162, 7.643, -3.243], [-10.809, 7.643, -3.243], [-2.162, 1.529, -3.243], [-8.647, 6.115, -3.243], [-4.324, 6.115, -3.243], [-12.971, 6.115, -3.243], [0.0, 6.115, -3.243], [-8.647, 4.586, -1.081], [-4.324, 4.586, -1.081], [-8.647, 10.701, -1.081], [0.0, 4.586, -1.081], [-6.486, 9.172, -1.081], [-6.486, 3.057, -1.081], [-10.809, 9.172, -1.081], [-2.162, 3.057, -1.081], [-6.486, 7.643, 1.081], [-2.162, 7.643, 1.081], [-10.809, 7.643, 1.081], [-2.162, 1.529, 1.081], [-8.647, 6.115, 1.081], [-4.324, 6.115, 1.081], [-12.971, 6.115, 1.081], [0.0, 6.115, 1.081], [-8.647, 4.586, 3.243], [-4.324, 4.586, 3.243], [-8.647, 10.701, 3.243], [0.0, 4.586, 3.243], [-6.486, 9.172, 3.243], [-6.486, 3.057, 3.243], [-10.809, 9.172, 3.243], [-2.162, 3.057, 3.243], [-6.486, 7.643, 5.405], [-2.162, 7.643, 5.405], [-10.809, 7.643, 5.405], [-2.162, 1.529, 5.405], [-8.647, 6.115, 5.405], [-4.324, 6.115, 5.405], [-12.971, 6.115, 5.405], [0.0, 6.115, 5.405], [-4.291, 4.465, 7.484], [-6.553, 9.201, 7.534], [-8.645, 4.52, 7.5], [-2.146, 9.107, 7.572], [2.156, 3.062, 7.592], [0.046, 4.652, 7.662], [-8.684, 10.754, 7.599], [-2.048, 3.031, 7.661], [-4.354, 6.454, 9.08], [-8.6, 6.449, 9.188], [-2.226, 7.699, 9.741], [-6.47, 7.752, 9.692], [-0.008, 6.268, 9.82], [-10.83, 7.621, 9.759], [-0.097, 0.007, 9.824], [-2.121, 1.694, 10.02], [0.417, 4.648, 12.098], [-8.435, 10.592, 11.846], [-10.512, 9.004, 12.028], [-7.998, 6.294, 12.705], [-3.242, 5.42, 12.714], [-1.417, 2.762, 12.501], [-0.787, 8.427, 12.804], [-5.183, 9.02, 12.869], [4.149, 5.531, 14.217], [1.617, 2.077, 14.285], [-6.31, 7.299, 14.454], [-1.356, 6.389, 14.374], [-3.302, 3.336, 14.423], [-8.239, 4.402, 14.542], [-9.045, 6.934, 15.173], [1.001, 4.826, 14.986], [-0.999, 1.869, 14.991], [-6.672, 10.003, 15.143], [-4.026, 5.898, 15.269], [-6.062, 2.946, 15.242], [-9.485, 9.475, 16.015], [-6.531, 5.35, 16.296], [-11.583, 6.365, 16.15], [0.573, 7.387, 16.195], [-4.431, 8.453, 16.26], [-1.52, 4.396, 16.225], [2.887, 5.923, 16.834], [-7.158, 7.956, 17.017], [-9.294, 4.902, 17.099], [0.741, 2.873, 16.951], [-2.14, 6.973, 17.032], [-4.221, 3.87, 17.098], [-6.997, 3.404, 17.985], [0.211, 5.442, 17.907], [-7.737, 10.519, 17.859], [-4.825, 6.462, 17.987], [-1.95, 2.372, 17.853], [-9.872, 7.504, 17.882], [-5.445, 9.065, 18.85], [-2.513, 4.989, 18.818], [2.516, 3.968, 18.701], [-7.584, 6.01, 18.843], [-0.377, 8.033, 18.822], [0.33, 0.886, 18.708], [-3.111, 7.582, 19.73], [-0.224, 3.484, 19.655], [-8.161, 8.605, 19.685], [-5.264, 4.516, 19.731], [1.945, 6.562, 19.659], [-10.334, 5.544, 19.67], [-0.787, 6.074, 20.585], [2.07, 2.01, 20.533], [-5.842, 7.093, 20.616], [-2.952, 3.02, 20.576], [4.239, 5.065, 20.538], [-8.001, 4.044, 20.622], [-1.361, 8.654, 21.461], [1.525, 4.587, 21.391], [-6.415, 9.686, 21.465], [-3.525, 5.601, 21.474], [-0.64, 1.519, 21.412], [-8.59, 6.62, 21.45], [-4.102, 8.199, 22.374], [-1.201, 4.102, 22.331], [-9.157, 9.206, 22.317], [-6.278, 5.139, 22.383], [0.962, 7.171, 22.32], [-11.307, 6.169, 22.323], [-1.794, 6.718, 23.22], [1.103, 2.661, 23.154], [-6.886, 7.732, 23.223], [-3.971, 3.658, 23.209], [3.223, 5.696, 23.19], [-9.021, 4.703, 23.256]]}}], "notes_on_the_results": {"notes": ["in cells 1 and 2 the two interfaces together are rich in the semiconductor's anions, as the search could choose among a face's endings and add atoms; a real contact with fewer to draw on could have another barrier", "the search could add or remove atoms at the chemical potentials given, as if from a reservoir, and the interface energy includes what that gained; had the two crystals been their only source, with pure elements left over, the same cells would give 1.98 J/m², or less if those elements reacted in turn", "the calculated gap is 0.2 to 0.4 eV narrower than the measured one"]}, "run_times": ["structure search with the learned potential PET-MAD, 3 runs (95 to 195 atoms): 598 to 864 s each on 16 vCPUs (AMD EPYC).", "r²SCAN relaxation in our DFT code, 2 runs (181 to 195 atoms): 339 to 384 s each on 16 vCPUs (AMD EPYC).", "r²SCAN single point in our DFT code (195 atoms): 234 s on 60 vCPUs (AMD EPYC).", "r²SCAN single point in our DFT code (181 atoms): 163 s on 60 vCPUs (Intel Xeon)."]}